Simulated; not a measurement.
{"formula": "ScTe", "space_group": "Fm-3m", "property": "optical response and colour of a metal", "method": {"name": "r²SCAN+rVV10", "program": "dft", "known_error": "In our tests on 21 metals, its reflectance near 633 nm missed the measured one by 4 percentage points in the median, but by 19 to 28 in copper, TiN and AuAl₂, and in an earlier test by 38 in VN."}, "notes": ["The spectrum is that of independent particles, without local fields or spin–orbit coupling. The free electrons' damping isn't calculated, but taken as 0.1 eV. The transitions between bands are smeared by 0.1 eV, and their lifetimes, which would smooth peaks and dips, are left out.", "A reflectance is a flat surface's at normal incidence, and the colour is that of its mirror reflection in daylight. They and ε are means over polarisations. The film is free-standing and has that mean ε, and the sunlight is AM1.5G. The sphere is far smaller than the wavelength, and a value for a range is a mean over photon energy. The dip is the lowest clear local minimum from 390 to 750 nm, and its place is only rough.", "The lowest plasmon is taken as the first energy at which ε₁ rises through zero with an ε₂ under 2, or under 5 if that zero is sharp. The strongest peak of energy loss can lie far higher. Over 8 eV ε₁ often grazes zero, so the plasmon can be many eV wide, and another zero could have counted. Its energy hasn't been tested against measurement."], "caution": "The crystal's structure or ground state is in some doubt; see the notes after the results.", "structure": {"cell": {"a": 5.86}, "sites": [["Sc", "4a", 0, 0, 0], ["Te", "4b", 0.5, 0.5, 0.5]], "relaxed_in": "r²SCAN+rVV10", "starting_structure": "a calculated one from the Alexandria database"}, "values": {"unscreened_plasma_energy_of_free_electrons_eV": 5.18, "lowest_plasmon_eV": 16.66, "interband_onset_eV": null, "reflectance_percent": {"450 nm": 23, "550 nm": 10, "633 nm": 28, "650 nm": 33}, "permittivity_at_633_nm": {"ε1": -0.52, "ε2": 2.6}, "dip_in_reflectance": {"wavelength_nm": 570, "reflectance_percent": 9}, "interband_ε2": {"0.5 eV": 12, "0.75 eV": 5.0, "1 eV": 4.8, "1.25 eV": 4.9, "1.5 eV": 3.7, "2 eV": 2.2, "3 eV": 4.5, "5 eV": 8.7}, "plasmonic_quality_−ε1/ε2_at_633_nm": 0.2, "colour_CIELAB": {"L*": 45, "a*": 23, "b*": -16, "C*": 28}, "sunlight_absorbed_by_an_opaque_piece_percent": 50, "daylight_through_a_10_nm_film_percent": 79, "absorption_of_a_small_sphere_in_water_um2_per_um3": {"400 to 700 nm": 18, "700 to 1350 nm": 20}, "mean_interband_ε2_from_800_to_2500_nm": 5.3}, "ground_state": {"method": "r²SCAN+rVV10", "program": "dft", "energy_above_hull_meV_per_atom": 76, "magnetic_order": "none"}, "notes_on_the_results": {"notes": ["The mean ε₁ first rises through zero at 2.03 eV, but with an ε₂ of 2.4 that is too damped to count as a plasmon. With such a loss a zero counts only if its width is under a fifth of its energy, and this one's width is 0.58 eV. The lowest zero that is sharp, or has little loss, is the plasmon at 16.66 eV.", "Up to 8 eV, the mean ε₂ of the transitions between bands has local peaks of 9.7 at 4.5 eV and 9.4 at 6.6 eV. It is already over 1 at 0.3 eV, the lowest energy that is looked at, so no onset is given. A clear window, in which it stays under 1 just above the plasmon, is looked for only where the plasmon lies under 5 eV.", "Between 0.5 and 5 eV, a small sphere of it in water absorbs with its most prominent peak at 1.75 eV, where its cross-section for each volume is 55 μm² per μm³ and ε is −2.8 + 3.2i. The sphere's plasmon needs ε₁ near −3.5 and a small ε₂.", "The remaining notes are on the crystal's structure and ground state.", "The crystal lies 76 meV per atom above another structure of this formula, one from the Materials Project in space group P6_3/mmc."]}, "run_times": {"this_property": ["r²SCAN+rVV10 single point with independent-particle optics (2 atoms, 11×11×11 k-mesh, 36 bands, k·p interpolation between the k-points): 21 s on 4 vCPUs (Intel Xeon)."]}}